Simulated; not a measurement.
{"formula": "ZrV3O9", "space_group": "Cc", "property": "electric field gradients and quadrupole couplings", "method": {"name": "r²SCAN+U (U = 1 eV on V)", "program": "dft", "known_error": "In our tests on 74 crystals, none a known magnet or with a U, 83 quadrupole couplings lay typically 10% from the measured ones, but small ones can be far off, and in four salts with nearly degenerate d orbitals Fe's Mössbauer splittings were mostly 1.6 to 3 times too large."}, "notes": ["The gradients are for atoms at rest. Vzz is the tensor's principal value of largest size. A coupling is the size of eQVzz/h, for the isotope's tabulated quadrupole moment Q (Stone, IAEA, INDC(NDS)-0833, 2021). A site's number counts its element's sites in the structure's order.", "The gradients are those of the magnetic state, whose order, uneven filling of the orbitals or slight distortion can give a site a gradient or an asymmetry that the structure's symmetry forbids. Where it makes a site's atoms differ, the largest is given. An NQR line leaves out the hyperfine field of that order, which would split it.", "The remaining notes are on the crystal's structure and ground state.", "r²SCAN+U can choose the wrong magnetic order, or give one to a crystal that really has none.", "A U can give moments to a compound with one d electron that really has none, as it does the metal SrVO₃, and VO₂, whose ions really pair."], "caution": "Some of these results are doubtful; see the notes after them.", "structure": {"cell": {"a": 14.614, "b": 7.177, "c": 10.494, "beta": 126.59}, "sites": [["Zr", "4a", 0, 0.2435, 0], ["V", "4a", 0.129, 0.4064, 0.8186], ["V", "4a", 0.2542, 0.0427, 0.7554], ["V", "4a", 0.3637, 0.3983, 0.6741], ["O", "4a", 0.0266, 0.3528, 0.8423], ["O", "4a", 0.0914, 0.4563, 0.1613], ["O", "4a", 0.145, 0.0805, 0.1013], ["O", "4a", 0.2009, 0.1934, 0.822], ["O", "4a", 0.2461, 0.4896, 0.5034], ["O", "4a", 0.3241, 0.1718, 0.6957], ["O", "4a", 0.3489, 0.1059, 0.3998], ["O", "4a", 0.4028, 0.4698, 0.3316], ["O", "4a", 0.4698, 0.3779, 0.655]], "relaxed_in": "r²SCAN+U (U = 1 eV on V)", "starting_structure": "a calculated one from the Alexandria database"}, "values": {"sites": {"Zr": {"Vzz_1e21_V_per_m2": -1.7, "asymmetry": 0.48, "isotope": "91Zr", "quadrupole_coupling_size_MHz": 7.24, "highest_NQR_line_MHz": 2.08}, "V1": {"Vzz_1e21_V_per_m2": -5.29, "asymmetry": 0.48, "Vzz_axis": "at 61° to its shortest bond (to O)", "isotope": "51V", "quadrupole_coupling_size_MHz": 6.65, "highest_NQR_line_MHz": 1.39}, "V2": {"Vzz_1e21_V_per_m2": 2.84, "asymmetry": 0.68, "Vzz_axis": "at 66° to its shortest bond (to O)", "isotope": "51V", "quadrupole_coupling_size_MHz": 3.57, "highest_NQR_line_MHz": 0.727}, "V3": {"Vzz_1e21_V_per_m2": 2.57, "asymmetry": 0.36, "Vzz_axis": "at 77° to its shortest bond (to O)", "isotope": "51V", "quadrupole_coupling_size_MHz": 3.23, "highest_NQR_line_MHz": 0.683}, "O1": {"Vzz_1e21_V_per_m2": -2.2, "asymmetry": 0.32, "isotope": "17O", "quadrupole_coupling_size_MHz": 1.36, "highest_NQR_line_MHz": 0.4}, "O2": {"Vzz_1e21_V_per_m2": -2.52, "asymmetry": 0.26, "isotope": "17O", "quadrupole_coupling_size_MHz": 1.56, "highest_NQR_line_MHz": 0.462}, "O3": {"Vzz_1e21_V_per_m2": 2.51, "asymmetry": 0.64, "isotope": "17O", "quadrupole_coupling_size_MHz": 1.55, "highest_NQR_line_MHz": 0.437}, "O4": {"Vzz_1e21_V_per_m2": 4.0, "asymmetry": 0.39, "isotope": "17O", "quadrupole_coupling_size_MHz": 2.47, "highest_NQR_line_MHz": 0.722}, "O5": {"Vzz_1e21_V_per_m2": 4.04, "asymmetry": 0.62, "isotope": "17O", "quadrupole_coupling_size_MHz": 2.5, "highest_NQR_line_MHz": 0.704}, "O6": {"Vzz_1e21_V_per_m2": 4.35, "asymmetry": 0.24, "isotope": "17O", "quadrupole_coupling_size_MHz": 2.69, "highest_NQR_line_MHz": 0.798}, "O7": {"Vzz_1e21_V_per_m2": 2.61, "asymmetry": 0.38, "isotope": "17O", "quadrupole_coupling_size_MHz": 1.61, "highest_NQR_line_MHz": 0.471}, "O8": {"Vzz_1e21_V_per_m2": -2.36, "asymmetry": 0.91, "isotope": "17O", "quadrupole_coupling_size_MHz": 1.46, "highest_NQR_line_MHz": 0.391}, "O9": {"Vzz_1e21_V_per_m2": 2.06, "asymmetry": 0.96, "isotope": "17O", "quadrupole_coupling_size_MHz": 1.27, "highest_NQR_line_MHz": 0.339}}}, "ground_state": {"method": "r²SCAN+U", "program": "dft", "energy_above_hull_meV_per_atom": 49, "magnetic_order": "ferromagnetic", "kind_of_order_is_decided_in_this_method": false}, "notes_on_the_results": {"notes": ["By Löwdin's projections, V1's d orbitals hold 3.21 electrons, and dxy + dx²−y² − (dxz + dyz)/2 − dz² is −0.27, with z along the axis of Vzz; V2's d orbitals hold 3.20 electrons, and dxy + dx²−y² − (dxz + dyz)/2 − dz² is +0.12, with z along the axis of Vzz; V3's d orbitals hold 3.21 electrons, and dxy + dx²−y² − (dxz + dyz)/2 − dz² is +0.07, with z along the axis of Vzz. These counts move charge from anions to cations, so they compare only between sites with like neighbours, and to about 0.03 electron. A positive imbalance makes Vzz more positive, but uneven p orbitals, which aren't counted, often outweigh it.", "Where the asymmetry is near 1, Vzz's sign and axis say little.", "The remaining notes are on the crystal's structure and ground state.", "The magnetic order is undecided, since the lowest states are too close to rank with confidence.", "The electrons with a U may settle in several states, and this is the lowest that a search found in this cell."]}, "run_times": {"this_property": ["r²SCAN+U single point with electric field gradients (26 atoms, 96 k-points, spin-polarised): 54 s on 16 vCPUs (AMD EPYC).", "r²SCAN+U single point (26 atoms, 96 k-points, spin-polarised): 57 s on 16 vCPUs (AMD EPYC).", "Together these used 30 vCPU-minutes."]}}